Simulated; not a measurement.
{"formula": "LuAl2", "space_group": "Fd-3m", "property": "relaxed structure and ground state", "method": {"name": "PBE0", "program": "dft", "in_general": "The crystal is relaxed with density functional theory in a plane-wave PAW code, using PBE0, a hybrid functional with a quarter of exact exchange, with spin. DFT starts from a learned potential's guess (PET-MAD or PET-OMat) where that lies near the starting structure, and from the starting structure too where the guess goes far. A few collinear magnetic orders are tried wherever a moment survives, and the relaxation keeps the starting symmetry unless such an order lowers it. All this is at 0 K, for perfectly ordered crystals, without zero-point energy, spin–orbit coupling, a Hubbard U or long-range dispersion forces. Here r²SCAN relaxes each crystal first and searches its magnetic orders. PBE0 then relaxes it again on a coarser k-mesh, and its energy is corrected to the usual mesh by the change that r²SCAN shows between the two. In HSE06, where we tested it, that leaves an error of about 2 meV per atom in an insulator, and up to 20 in a metal. Where both functionals give a crystal no moments and a gap of over 0.15 eV, and r²SCAN shows that the coarser mesh displaces its structure, that is corrected in the same way."}, "notes": ["PBE0 began from r²SCAN's result, and ran on a coarser k-mesh. Its energy is corrected to the usual mesh by the change that r²SCAN shows between the two, which in a metal leaves it uncertain by 5 to 20 meV per atom."], "structure": {"origin_choice": 2, "cell": {"a": 7.739}, "sites": [["Lu", "8a", 0.125, 0.125, 0.125], ["Al", "16d", 0.5, 0.5, 0.5]], "relaxed_in": "PBE0", "starting_structure": "a calculated one from the Materials Project", "before_relaxation": {"space_group": "Fd-3m", "origin_choice": 2, "cell": {"a": 7.712}, "sites": [["Lu", "8a", 0.125, 0.125, 0.125], ["Al", "16d", 0.5, 0.5, 0.5]]}}, "values": {"volume_Å3_per_atom": 19.31, "density_g_per_cm3": 6.56, "formation_energy_eV_per_atom": -0.54, "band_gap_eV": 0.0, "magnetic_order": "none"}, "notes_on_the_results": {"notes": ["Relaxed LuAl₂: space group Fd-3m, 6 atoms in the primitive cell, 19.31 Å³ per atom, 6.56 g/cm³", "Neighbours: Lu has 12 Al at 3.21 Å and 4 Lu at 3.35 Å. Al has 6 Al at 2.74 Å and 6 Lu at 3.21 Å [icosahedron].", "Formation energy: −0.540 eV per atom, from hcp Lu (space group P6_3/mmc, ferromagnetic in the lowest state that our search found in PBE0, unlike the real metal) and fcc Al (space group Fm-3m).", "Magnetism: no moments. No lower state with moments came from a search in r²SCAN.", "r²SCAN had relaxed the crystal to 19.04 Å³ per atom.", "Band gap (PBE0): none, so it is a metal."]}, "run_times": {"this_calculation": ["r²SCAN single point, 11 runs (6 atoms): from 4 s (5×5×5 k-mesh) to 9 s (8×8×8 k-mesh, light settings) on 4 vCPUs, summing to 70 s.", "r²SCAN single point, 3 runs (12 atoms, spin-polarised, light settings): from 4 s (256 k-points) to 10 s (216 k-points) on 16 vCPUs (AMD EPYC), summing to 22 s.", "r²SCAN relaxation (6 atoms, 7×7×7 k-mesh, 4 steps): 9 s on 4 vCPUs (AMD EPYC).", "PBE0 relaxation (6 atoms, 5×5×5 k-mesh, 4 steps): 44 s on 16 vCPUs (Intel Xeon).", "Together these used 23 vCPU-minutes."]}}